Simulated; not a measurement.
{"formula": "AgCrZrS4", "space_group": "P2", "property": "altermagnetism and spin splitting", "method": {"name": "r²SCAN", "program": "dft", "known_error": "Its classing of a given order agreed with a second analysis for all 137 antiferromagnets in our tests, so it is as sure as the calculated order and structure."}, "notes": ["In the calculated order, spins are parallel out to 3.59 Å, and opposed in all of the Cr1–Cr2 pairs at 6.18 Å and in none of the Cr1–Cr1 pairs at 6.20 Å. An element's sites are numbered as they come in the structure. The real crystal's pattern can be another.", "The remaining notes are on the crystal's structure and ground state.", "r²SCAN can choose the wrong magnetic order, or give one to a crystal that really has none."], "caution": "The crystal's structure or ground state is in some doubt; see the notes after the results.", "structure": {"cell": {"a": 6.195, "b": 7.174, "c": 6.522, "beta": 95.22}, "sites": [["Ag", "1a", 0, 0, 0], ["Ag", "1a", 0, 0.4365, 0], ["Cr", "1b", 0, 0.414, 0.5], ["Cr", "1d", 0.5, 0.1597, 0.5], ["Zr", "1b", 0, -0.0754, 0.5], ["Zr", "1d", 0.5, 0.6495, 0.5], ["S", "2e", 0.1789, 0.656, 0.7224], ["S", "2e", 0.1981, 0.1778, 0.7138], ["S", "2e", 0.3048, 0.3971, 0.2905], ["S", "2e", 0.3225, -0.0807, 0.2794]], "relaxed_in": "r²SCAN", "starting_structure": "a calculated one from the Materials Project"}, "values": {"is_altermagnet": false, "largest_spin_moment_within_a_sphere_μB": 2.74}, "ground_state": {"method": "r²SCAN", "program": "dft", "energy_above_hull_meV_per_atom": 28, "magnetic_order": "antiferromagnetic"}, "notes_on_the_results": {"notes": ["It isn't an altermagnet, since a translation takes one spin's atoms to the other's, which makes the two spins' bands the same at every k-point. None of the orders that were searched is one.", "The remaining notes are on the crystal's structure and ground state.", "The crystal's relaxation moved far from the starting structure.", "Another structure of this formula, one from the Materials Project in space group Imma, lies 22 meV per atom below the crystal.", "Without a U, the gap in r²SCAN of a compound with moments on an open d shell can be several times too narrow."]}}